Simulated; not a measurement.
{"material": "amorphous SiO₂/largely crystalline HfO₂ with an oxide layer of 50% Yb and 50% Zr, at 3.6×10¹⁴ cations/cm²", "family": "thinner and thicker dipole layers between amorphous silica and largely crystalline hafnia", "design": {"dopant": "Zr", "codopant": "Yb", "share": 50, "cations": 4}, "added_cations_1e14_per_cm2": {"Yb": 1.81, "Zr": 1.81}, "method": "Learned potentials made this structure. NEP89 quenched the two films, and PET-MAD relaxed them, and then, with every mass set to 25 u, melted the middle of the stack at 5000 K, held it at 3200 K for 4.5 ps, cooled it to 1400 K in 9 ps and then to 100 K, and relaxed it. r²SCAN in VASP at 420 eV (PAW, Γ point, dipole correction) then relaxed it for up to 12 steps, towards 0.12 eV/Å. Atoms tagged 0 stayed where the potentials put them, and those tagged 2 moved as one body. A threshold shift is the vacuum step of a blank, which is the same stack with a layer of HfO₂, less this stack's. The learned potential is poor for open 4f shells, so it melted Lu in place of Yb, and only the DFT relaxation tells the two apart. There Yb is trivalent, with its 4f electrons held in the core, so their levels are left out of the gap. Our DFT code has no PAW file of Eu, Gd or Yb with 4f in the core, so VASP calculated these cells. The undoped ones are our DFT code's. The blank's layer has as many cations as this one. What HSE06 adds to the blank is taken from a blank with eight. No cell was tested for whether bonds still join the silica to the hafnia.", "check_against_measurements": "At this dose the method failed its check. With La, Al and Y, mean shifts from the blank were 0.165 V off, where predicting no shift gives 0.166, though the three came out in the measured order. From the stack with no layer, which wasn't the check's zero, they were 0.05 V off. The measured values were interpolated or scaled from other doses, and the other elements and quantities are unchecked at this one. No measured shift was compared for Yb. No measured shift was compared for Zr.", "limits": "There is no silicon channel, gate metal or fixed charge, and the layer was put at the interface by hand. The potentials have no explicit long-range electrostatics. PET-MAD's energies favour large dipoles more than r²SCAN's do, so it probably exaggerates differences between layers. The slab's free faces can set its gap. The melt's height is fixed by an assumed volume for each oxide, which the added thickness mostly repeats.", "note": "This is one small glass. Its step scatters from glass to glass by 0.6 to 1.2 V, depending on the layer, so only the mean of many is a prediction. A state's shares are of its weight inside VASP's PAW spheres, and another division would give other shares.", "zero_of_the_shifts": "The blank only adds HfO₂ to HfO₂, which should shift nothing, yet its vacuum step lies 0.21 ± 0.05 V from that of the stack with no layer, for an unknown cause. So the zero of these shifts is unsure by about that much, and those from the blank were mostly more negative than the measured ones. This layer's mean shift is negative from the blank and positive from the stack with no layer, so the calculation doesn't show which way it moves a threshold.", "threshold_shift_of_all_cells_V": {"mean": -0.121, "standard_error": 0.069, "cells": 128, "mean_from_the_stack_with_no_layer": 0.092}, "r2SCAN": {"vacuum_step_hafnia_less_silica_eV": -2.495, "slab_gap_eV": 3.887, "highest_filled_state_shares": {"O": 0.97, "Si": 0.01, "Hf": 0.01, "Zr": 0.01, "Yb": 0.0}, "lowest_empty_state_shares": {"O": 0.14, "Si": 0.0, "Hf": 0.86, "Zr": 0.0, "Yb": 0.0}, "threshold_shift_V": 0.793, "largest_force_left_eV_per_angstrom": 0.093, "dopants": {"Yb": {"effective_coordination_number": 4.42, "oxygen_bond_angstrom": 2.144, "share_of_its_oxygens_on_Si": 0.43, "share_of_its_oxygens_on_Hf": 0.57}, "Zr": {"effective_coordination_number": 4.23, "oxygen_bond_angstrom": 2.001, "share_of_its_oxygens_on_Si": 0.33, "share_of_its_oxygens_on_Hf": 0.56}}, "Si_O_Si_bridges": 43, "oxygens_on_one_Si": 10, "O_O_bonds": 0}, "structure_from_the_learned_potentials": {"cell_angstrom": [10.5, 10.5, 28.0], "elements": "O Si Si O O Si Si O O Si O O Si O O O O O Si O O O O O O O O O Si O O Si O O O Si Si O O O Si O O O Si O O Si O O Si Si Si O Si O O O O Si O O Si Si Si O Si Si O O O O O O Hf O Hf Hf O O O O Hf Hf O Hf O O O O O O Hf Hf O O Hf Hf O O Hf O O Hf Hf O O O O Hf Hf O O Hf O O Hf O O O O O Hf O O Hf O Hf O Hf O O O O Hf O O O Hf O O O O Hf O Zr Yb Zr O O Yb O O O O", "tags": "01110100000101101000111101010101000000001111011110100011100101011101100111221122212122111222121122112212222111121121112212121211122222121122112111111111111", "positions_angstrom": [[0.079, 10.281, 7.734], [9.972, 3.614, 10.805], [6.803, 6.431, 10.064], [0.827, 3.636, 9.896], [1.404, 2.57, 7.531], [7.195, 3.546, 9.115], [5.028, 10.358, 7.099], [2.867, 2.865, 5.42], [10.083, 4.404, 7.754], [9.795, 4.608, 6.143], [2.537, 8.238, 8.503], [8.69, 3.453, 9.809], [1.362, 2.436, 5.909], [6.283, 9.479, 11.116], [7.002, 3.54, 12.649], [9.0, 10.304, 5.575], [8.342, 6.697, 10.553], [5.268, 10.115, 8.678], [1.043, 3.939, 8.33], [8.203, 4.44, 5.792], [8.199, 9.462, 9.303], [5.78, 6.144, 11.302], [10.117, 2.461, 11.93], [0.932, 8.973, 10.302], [4.459, 1.349, 6.795], [7.616, 0.039, 14.783], [0.972, 0.906, 5.519], [5.478, 1.372, 12.356], [0.024, 10.211, 6.097], [3.178, 5.942, 12.204], [4.045, 9.175, 6.566], [6.626, 3.989, 14.184], [6.815, 3.069, 7.575], [0.403, 8.743, 5.576], [2.076, 5.134, 7.936], [9.358, 0.05, 8.787], [3.682, 5.298, 8.158], [0.218, 3.483, 5.382], [10.279, 6.094, 5.693], [7.656, 1.917, 5.456], [4.23, 2.37, 15.231], [1.977, 8.54, 12.901], [9.926, 4.981, 11.713], [4.556, 3.787, 11.74], [0.621, 7.326, 6.316], [3.902, 5.374, 9.73], [5.828, 5.392, 14.208], [5.846, 2.811, 11.715], [6.319, 7.705, 9.195], [2.228, 7.192, 6.105], [0.724, 8.901, 11.925], [4.264, 2.882, 6.266], [7.805, 0.562, 6.32], [8.265, 0.832, 7.866], [9.737, 0.92, 11.642], [6.303, 2.676, 10.155], [6.811, 5.123, 9.106], [6.435, 10.212, 6.316], [4.238, 3.925, 7.524], [9.834, 6.475, 11.096], [4.31, 6.599, 7.404], [0.633, 6.514, 10.095], [3.308, 7.849, 7.114], [4.327, 5.34, 11.297], [1.123, 7.788, 9.181], [9.965, 0.821, 10.033], [7.058, 3.302, 6.004], [6.526, 9.29, 9.545], [0.252, 10.376, 12.376], [5.545, 3.432, 5.387], [0.199, 7.421, 7.9], [8.269, 0.574, 12.098], [3.672, 0.842, 15.058], [7.84, 4.015, 15.254], [4.146, 3.744, 21.092], [0.264, 3.747, 22.566], [3.169, 7.262, 17.096], [0.488, 5.619, 18.484], [5.562, 5.499, 20.609], [3.032, 5.494, 20.804], [2.706, 0.243, 22.615], [1.908, 5.593, 16.874], [6.81, 1.993, 22.192], [8.502, 3.559, 17.09], [8.283, 5.495, 20.804], [6.811, 8.993, 22.193], [5.32, 8.843, 13.795], [1.995, 2.061, 17.109], [7.262, 1.84, 17.217], [7.955, 7.243, 22.616], [5.515, 3.747, 22.564], [5.559, 1.997, 20.607], [2.998, 3.929, 17.249], [1.561, 8.992, 22.194], [5.046, 8.29, 16.677], [6.898, 3.975, 18.341], [1.561, 5.493, 22.195], [4.148, 7.245, 21.094], [7.285, 9.854, 17.81], [10.196, 7.637, 12.19], [1.561, 1.994, 22.192], [0.265, 0.247, 22.566], [1.618, 7.486, 18.404], [9.398, 3.744, 21.092], [9.397, 7.246, 21.093], [0.264, 7.249, 22.568], [0.31, 1.998, 20.609], [0.119, 6.869, 14.818], [4.621, 0.282, 18.742], [5.622, 7.21, 14.94], [5.692, 5.562, 18.548], [3.033, 8.993, 20.804], [2.569, 9.222, 16.429], [8.427, 0.268, 16.509], [7.956, 0.243, 22.615], [7.533, 7.412, 15.257], [5.925, 8.715, 18.46], [9.668, 0.304, 18.972], [2.706, 7.241, 22.617], [3.032, 1.996, 20.803], [9.704, 7.295, 18.972], [8.282, 8.995, 20.804], [0.47, 1.982, 18.496], [2.707, 3.743, 22.618], [4.306, 7.24, 18.959], [9.396, 0.245, 21.091], [4.511, 2.224, 16.909], [3.129, 0.438, 17.287], [9.556, 5.39, 17.045], [4.146, 0.245, 21.092], [5.514, 0.248, 22.565], [0.312, 5.499, 20.61], [8.283, 1.995, 20.802], [5.514, 7.248, 22.568], [0.275, 9.055, 18.536], [0.311, 8.998, 20.608], [9.588, 3.609, 18.932], [1.684, 0.107, 18.63], [6.811, 5.493, 22.194], [5.561, 8.997, 20.61], [9.797, 9.124, 16.72], [4.379, 3.73, 18.946], [7.957, 3.743, 22.617], [5.784, 2.17, 18.484], [5.647, 2.745, 14.633], [6.622, 10.363, 12.895], [3.318, 9.345, 14.35], [9.272, 7.197, 16.075], [9.76, 1.958, 16.794], [3.162, 3.56, 15.212], [1.87, 6.452, 13.699], [4.506, 5.541, 16.939], [3.387, 7.209, 14.958], [6.949, 7.034, 18.348], [1.571, 3.867, 18.724]]}, "structure_after_r2SCAN": {"cell_angstrom": [10.5, 10.5, 28.0], "elements": "O Si Si O O Si Si O O Si O O Si O O O O O Si O O O O O O O O O Si O O Si O O O Si Si O O O Si O O O Si O O Si O O Si Si Si O Si O O O O Si O O Si Si Si O Si Si O O O O O O Hf O Hf Hf O O O O Hf Hf O Hf O O O O O O Hf Hf O O Hf Hf O O Hf O O Hf Hf O O O O Hf Hf O O Hf O O Hf O O O O O Hf O O Hf O Hf O Hf O O O O Hf O O O Hf O O O O Hf O Zr Yb Zr O O Yb O O O O", "tags": "01110100000101101000111101010101000000001111011110100011100101011101100111221122212122111222121122112212222111121121112212121211122222121122112111111111111", "positions_angstrom": [[0.079, 10.281, 7.734], [9.948, 3.666, 10.806], [6.786, 6.451, 9.997], [0.806, 3.667, 9.901], [1.404, 2.57, 7.531], [7.175, 3.576, 9.098], [5.028, 10.358, 7.099], [2.867, 2.865, 5.42], [10.083, 4.404, 7.754], [9.795, 4.608, 6.143], [2.537, 8.238, 8.503], [8.653, 3.507, 9.83], [1.362, 2.436, 5.909], [6.273, 9.488, 11.099], [6.911, 3.625, 12.559], [9.0, 10.304, 5.575], [8.332, 6.696, 10.464], [5.268, 10.115, 8.678], [1.043, 3.939, 8.33], [8.203, 4.44, 5.792], [8.206, 9.464, 9.312], [5.779, 6.178, 11.25], [10.079, 2.521, 11.941], [0.817, 9.053, 10.214], [4.459, 1.349, 6.795], [7.416, 0.194, 14.746], [0.972, 0.906, 5.519], [5.358, 1.432, 12.288], [0.024, 10.211, 6.097], [3.184, 6.063, 12.2], [4.045, 9.175, 6.566], [6.457, 4.162, 14.036], [6.815, 3.069, 7.575], [0.403, 8.743, 5.576], [2.076, 5.134, 7.936], [9.358, 0.05, 8.787], [3.682, 5.298, 8.158], [0.218, 3.483, 5.382], [10.279, 6.094, 5.693], [7.656, 1.917, 5.456], [4.004, 2.588, 15.039], [1.902, 8.602, 12.737], [9.927, 5.044, 11.711], [4.475, 3.852, 11.705], [0.621, 7.326, 6.316], [3.87, 5.424, 9.725], [5.647, 5.556, 14.022], [5.755, 2.865, 11.648], [6.313, 7.734, 9.149], [2.228, 7.192, 6.105], [0.616, 8.977, 11.835], [4.264, 2.882, 6.266], [7.805, 0.562, 6.32], [8.265, 0.832, 7.866], [9.646, 0.999, 11.625], [6.246, 2.717, 10.11], [6.78, 5.147, 9.042], [6.435, 10.212, 6.316], [4.238, 3.925, 7.524], [9.807, 6.515, 11.04], [4.31, 6.599, 7.404], [0.664, 6.567, 10.119], [3.308, 7.849, 7.114], [4.306, 5.421, 11.282], [1.114, 7.826, 9.163], [9.911, 0.883, 10.024], [7.058, 3.302, 6.004], [6.527, 9.307, 9.528], [0.133, 10.42, 12.357], [5.545, 3.432, 5.387], [0.199, 7.421, 7.9], [8.166, 0.695, 12.068], [3.436, 1.061, 14.884], [7.66, 4.242, 15.107], [3.836, 3.986, 20.877], [-0.046, 3.989, 22.351], [2.91, 7.508, 16.902], [0.242, 5.866, 18.288], [5.251, 5.741, 20.394], [2.722, 5.736, 20.589], [2.396, 0.485, 22.399], [1.695, 5.819, 16.718], [6.499, 2.235, 21.977], [8.248, 3.804, 16.942], [7.973, 5.737, 20.589], [6.5, 9.235, 21.977], [5.132, 8.98, 13.695], [1.745, 2.318, 16.92], [7.016, 2.106, 17.071], [7.645, 7.485, 22.401], [5.205, 3.989, 22.349], [5.249, 2.239, 20.392], [2.752, 4.156, 17.059], [1.251, 9.234, 21.978], [4.791, 8.525, 16.503], [6.611, 4.227, 18.142], [1.25, 5.735, 21.979], [3.837, 7.486, 20.878], [6.965, 10.164, 17.734], [10.096, 7.713, 12.119], [1.25, 2.235, 21.977], [-0.046, 0.489, 22.35], [1.326, 7.738, 18.172], [9.088, 3.986, 20.877], [9.086, 7.488, 20.877], [-0.046, 7.491, 22.353], [-0.0, 2.24, 20.393], [0.034, 7.17, 14.742], [4.299, 0.529, 18.56], [5.385, 7.336, 14.815], [5.43, 5.813, 18.356], [2.723, 9.235, 20.589], [2.34, 9.456, 16.247], [8.191, 0.513, 16.464], [7.646, 0.485, 22.4], [7.298, 7.552, 15.115], [5.626, 8.965, 18.276], [9.379, 0.547, 18.76], [2.395, 7.483, 22.402], [2.722, 2.238, 20.588], [9.437, 7.531, 18.769], [7.972, 9.237, 20.589], [0.216, 2.234, 18.296], [2.396, 3.985, 22.402], [4.002, 7.466, 18.762], [9.086, 0.487, 20.876], [4.258, 2.449, 16.728], [2.859, 0.684, 17.082], [9.341, 5.615, 16.859], [3.835, 0.487, 20.876], [5.204, 0.49, 22.35], [0.001, 5.741, 20.394], [7.972, 2.237, 20.587], [5.204, 7.489, 22.352], [0.012, 9.296, 18.347], [0.001, 9.239, 20.393], [9.315, 3.854, 18.758], [1.392, 0.359, 18.401], [6.501, 5.735, 21.978], [5.251, 9.239, 20.394], [9.515, 9.364, 16.575], [4.099, 3.982, 18.742], [7.646, 3.985, 22.401], [5.516, 2.415, 18.287], [5.451, 2.948, 14.512], [6.516, 10.44, 12.85], [3.148, 9.521, 14.186], [9.071, 7.432, 15.895], [9.511, 2.216, 16.638], [2.944, 3.792, 15.027], [1.725, 6.53, 13.562], [4.298, 5.802, 16.719], [3.175, 7.4, 14.816], [6.656, 7.301, 18.229], [1.301, 4.102, 18.525]]}, "run_times": ["melt and quench of 2 cells with the learned potential PET-MAD, 64 runs (155 atoms): 2,494 to 3,785 s each on 4 vCPUs (AMD EPYC, Intel Xeon).", "r²SCAN relaxation in VASP, 128 runs (155 atoms): 905 to 5,719 s each on 16 vCPUs (AMD EPYC, Intel Xeon).", "HSE06 single point in VASP, 4 runs (155 atoms): 1,157 to 1,692 s each on 16 vCPUs (AMD EPYC, Intel Xeon)."]}